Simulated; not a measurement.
{"formula": "SrPdZnGa", "space_group": "R3m", "property": "Bader charges", "method": {"name": "r²SCAN, with Bader's analysis of the density", "program": "our DFT code", "known_error": "In our tests on over 100 crystals, our DFT code's and VASP's mean charges of an element differed by 0.01 e in the median, and by about 0.3 e at most, in perchlorates, where our DFT code's match a calculation with all the electrons."}, "notes": ["A Bader charge is not an oxidation state: in a salt it's usually smaller, and in an alloy it also counts how the atoms share the space.", "Our own script averages the atoms' charges, and gives any maximum of the density on a bond between two like atoms of a non-metal or metalloid to those atoms.", "Electrons between the atoms, as in an electride, count as an atom's unless the density has a maximum there."], "structure": {"cell": {"a": 4.385, "c": 16.42}, "sites": [["Sr", "3a", 0, 0, 0], ["Pd", "3a", 0, 0, 0.1906], ["Zn", "3a", 0, 0, 0.5205], ["Ga", "3a", 0, 0, 0.8046]], "relaxed_in": "r²SCAN", "starting_structure": "a calculated one from the Alexandria database"}, "values": {"mean_charges_e": {"Sr": 1.39, "Pd": -1.05, "Zn": 0.04, "Ga": -0.38}, "mean_basin_volumes_Å3": {"Sr": 21.5, "Pd": 26.0, "Zn": 18.3, "Ga": 25.3}}, "ground_state": {"method": "r²SCAN", "program": "our DFT code", "energy_above_hull_meV_per_atom": 51, "magnetic_order": "none"}, "run_times": {"this_property": ["Our DFT code, r²SCAN single point with Bader charges (4 atoms, 2,560 k-points): 29 s on 4 vCPUs (AMD EPYC)."]}}